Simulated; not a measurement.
{"formula": "C10H11N3O2S", "space_group": "Cc", "property": "band gap", "method": {"name": "HSE06, without phonons or spin–orbit coupling, but for the values that name the coupling", "program": "dft", "known_error": "In our tests on crystals of molecules or rare-gas atoms, HSE06's gap was 2 to 4.6 eV narrower than our G₀W₀'s and 3.8 narrower than one measured band gap, though 0.3 above one edge of absorption."}, "notes": ["HSE06's band edges were sought on its k-mesh, at points where the ground state's bands lie at or near their edges, and where its own levels pointed to a narrower gap. So a place that symmetry doesn't fix is usually taken from those bands, and is only rough.", "Coordinates of k are in the reciprocal axes of the conventional cell."], "structure": {"cell": {"a": 14.913, "b": 7.372, "c": 9.557, "beta": 97.43}, "sites": [["C", "4a", 0, 0.0065, 0], ["C", "4a", 0.0083, 0.1266, 0.384], ["C", "4a", 0.0382, 0.4675, 0.8196], ["C", "4a", 0.2324, 0.1545, 0.1071], ["C", "4a", 0.2649, 0.0112, 0.0335], ["C", "4a", 0.2713, 0.3249, 0.1005], ["C", "4a", 0.3364, 0.0373, 0.9558], ["C", "4a", 0.3419, 0.3532, 0.0206], ["C", "4a", 0.3762, 0.2077, 0.9481], ["C", "4a", 0.4644, 0.0998, 0.7613], ["H", "4a", 0.0273, 0.0524, 0.6015], ["H", "4a", 0.0389, 0.1277, 0.9827], ["H", "4a", 0.069, 0.4312, 0.6188], ["H", "4a", 0.1289, 0.1426, 0.7824], ["H", "4a", 0.19, 0.3151, 0.8418], ["H", "4a", 0.1779, 0.1352, 0.17], ["H", "4a", 0.2357, 0.1229, 0.5394], ["H", "4a", 0.247, 0.4392, 0.1564], ["H", "4a", 0.3617, 0.0778, 0.4028], ["H", "4a", 0.4022, 0.026, 0.7266], ["H", "4a", 0.4843, 0.1686, 0.6694], ["O", "4a", 0.0577, 0.438, 0.9471], ["O", "4a", 0.07, 0.1149, 0.3107], ["N", "4a", 0.0784, 0.3834, 0.7199], ["N", "4a", 0.1525, 0.2654, 0.7535], ["N", "4a", 0.447, 0.2345, 0.8652], ["S", "4a", 0.3843, 0.4274, 0.5055]], "relaxed_in": "r²SCAN+rVV10", "starting_structure": "a measured one from the Crystallography Open Database"}, "values": {"band_gap_eV": 4.22, "gap_type": "indirect, but nearly direct", "valence_top_at": "zone-boundary point k = (0.5, 0.5, 0)", "conduction_bottom_at": "near k = (0, 0.38, 0)", "least_direct_gap_eV": 4.23, "least_direct_gap_at": "zone-boundary point k = (0.5, 0.5, 0)", "band_gap_with_spin_orbit_eV": 4.22}, "ground_state": {"method": "r²SCAN+rVV10", "program": "dft", "energy_above_hull_meV_per_atom": 223, "band_gap_eV": 3.38, "magnetic_order": "none"}, "notes_on_the_results": {"notes": ["At their nearest, the two edges' k-points lie 0.24 Å⁻¹ apart.", "Spin–orbit coupling doesn't change the gap in r²SCAN on this structure, and so is taken not to change HSE06's.", "The remaining notes are on the crystal's structure and ground state.", "Its volume ends 6% smaller than in the measured structure from which it began. The calculation leaves out thermal and zero-point expansion."]}, "run_times": {"this_property": ["HSE06 single point with band energies (54 atoms, 15 k-points, bands at 7 k-points): 42 s on 16 vCPUs (AMD EPYC).", "r²SCAN single point, 2 runs (54 atoms): 7 s (18 k-points) and 17 s (72 k-points) on 16 vCPUs (AMD EPYC).", "r²SCAN single point with band energies, 2 runs (54 atoms, 18 k-points): 25 s (bands at 53 k-points) and 28 s (bands at 65 k-points) on 16 vCPUs (AMD EPYC).", "r²SCAN+SOC single point with band energies (54 atoms, 18 k-points, with a search for the band edges over many further k-points): 85 s on 16 vCPUs (AMD EPYC).", "Together these used 54 vCPU-minutes.", "Of these, the runs added for a study of the band edges with spin–orbit coupling (methods run: r²SCAN, r²SCAN+SOC) used 43 vCPU-minutes.", "A calculation may also rest on runs that weren't added for it."]}}